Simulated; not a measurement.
{"molecule": "IrMeCl2", "what": "How dichloro(methyl)iridium ionises, takes up an electron and breaks into ions, in the gas", "formula": "CH3Cl2Ir", "ligands": {"Me": "methyl"}, "about": "Each species is calculated as one molecule in vacuum, in its lowest form found. Molecules are chosen to fill series, and some have never been made.", "series": ["The ions of MMeCl2, in the gas", "The ions of IrCl2X, in the gas", "The ions of IrMe₃₋ₙClₙ, in the gas", "The ions of IrMeClₙ, in the gas", "Ions by the loss of Me from MMeCl2, in the gas", "Ions by the loss of X from IrCl2X, in the gas", "Ions by the loss of Me from IrMeClₙ, in the gas", "Ions by the loss of Cl from MMeCl2, in the gas", "Ions by the loss of Cl from IrCl2X, in the gas", "Ions by the loss of Cl from IrMeClₙ, in the gas"], "method": {"program": "PySCF 2.15.1, with density fitting. Our own code converges most of its orbitals, by direct minimisation, moves the atoms, and does some of its sums in a faster order.", "structures": "Relaxed in ωB97X-D3(BJ) and def2-TZVP (def2-SVP on C and H past 12 atoms), with core potentials beyond Kr, and with diffuse s and p functions for an anion. Differences of its forces gave the harmonic vibrations. Hirshfeld's charges and spins rest on spherical, spin-restricted Hartree–Fock atoms in their ground configurations, with fractional fillings.", "search": "A neutral's shapes, conformers and spins were searched with the learned potential OrbMol-v2, and then with DFT. Each ion was relaxed in its likely spins, first in def2-SVP, from the neutral's structure, from forms that the potential proposed and, with up to 8 atoms, from stretched and bent ones. It's the lowest form that any start reached, even if its bonds changed. Other isomers weren't searched for, and may lie lower. For IrMeCl⁻, a low form with other bonds that the search had passed over was then tried in ωB97M-V. Whatever its spin, such a further form is given only if, with the shared terms, it's over 0.05 eV below the first in ωB97M-V, and below it in another functional too.", "energies": "Differences of single points on those structures, with all electrons and scalar relativity (X2C), in x2c-TZVPPall with diffuse s, p and d functions (on H, x2c-TZVPall with a diffuse s). Each electronic state is the lowest found in ωB97X-D3(BJ), and the other methods start from it. Open shells are unrestricted, and so is a singlet where that was found to lower it. The main method is ωB97M-V, whose VV10 term is added after convergence, and B2GP-PLYP is a double hybrid. Each species has the spin that is lowest in ωB97M-V, unless all three other functionals put another lower. PBE0, and r²SCAN more so, tend to spread a hole or an extra electron too widely, which makes such ions too stable. An anion counts only if it holds its electron, in ωB97M-V and at its own structure, since the energy of one that doesn't depends on the basis.", "CCSD(T)": "On BHandHLYP's determinant of the same state, in x2c-QZVPPall with diffuse s to f functions (on H, x2c-TZVPPall with diffuse s and p). The empty orbitals are cut to the natural ones with fillings over about 10⁻⁴, and MP2 adds the rest. The valence is correlated, with the outer core of groups 1 to 12 and the filled d shell of groups 13 and 14. It isn't extrapolated to a complete basis.", "shared_terms": "Every method's value includes the same spin–orbit shift, from two-component X2C with Boettger's screening, in a split-valence basis, with 30% exact and 70% non-collinear Slater exchange, whose spin part is scaled where a transition metal's spin would otherwise change. In tests that scaling itself lowered a state by up to 0.14 eV (2% of an ionisation energy), and which states had it isn't recorded. The shift can also miss much of a degenerate level's lowering, which matters most in small radicals of heavy metals. Adiabatic values and thresholds are for 0 K, with the same unscaled zero-point energies. Vertical ones have none. An affinity is positive where the anion lies below the neutral.", "neutrals_whose_search_was_refined_in_PBE0-D3(BJ)_in_dft": ["IrCl2", "CH3"]}, "checks_against_measurements": ["On 24 measured vertical ionisation energies of transition metals' compounds (d⁰ and d¹⁰ halides and oxides, metallocenes and two carbonyls), ωB97M-V is off by a mean of 0.22 eV (2.3%), which passes the limit of 5% that was set beforehand, as do its trends. It had no case like this one, so this counts as unchecked.", "On 23 measured adiabatic ionisation energies of transition metals' compounds (small oxides, carbonyls, Cp compounds and three monofluorides), ωB97M-V is off by a mean of 0.22 eV (2.9%), which passes the limit of 5% that was set beforehand, as do its trends. It had no case like this one, so this counts as unchecked.", "On 36 measured adiabatic electron affinities of transition metals' compounds (mostly oxides and carbonyls, with only two halides), ωB97M-V is off by a mean of 0.20 eV (9.8%), which passes the limit of 12% that was set beforehand, as do its trends. It had no case like this one, so this counts as unchecked.", "On 14 measured vertical detachment energies (two thirds of them of metal halides' closed-shell anions), ωB97M-V is off by a mean of 0.13 eV (2.7%), but that is too few to judge. It gave no value for 1 more. Its mean signed error is -2.0%, and its largest is 0.22 eV. Its differences between related molecules are 17% off, and 5 of the 5 that are clearly not zero have the right sign. The other methods' mean errors are PBE0-D3(BJ) 11.1% on 14, r²SCAN-D4 15.0% on 14, B2GP-PLYP-D3(BJ) 5.4% on 14, CCSD(T) 1.2% on 14.", "On 16 measured thresholds of dissociative ionisation (of halomethanes, three hydrides and three carbonyls), ωB97M-V is off by a mean of 0.25 eV (2.1%), which passes the limit of 3% that was set beforehand, as do its trends. It had no case like this one, so this counts as unchecked.", "Vertical affinities and the other thresholds have no check of their own."], "check_of_the_search": "120 of these molecules, of up to 25 atoms, were drawn at random and calculated again from other starts, with twice the search. Of 63 main-group ones, 59 kept their ionisation energies and adiabatic affinity within 0.05 eV (about 0.5% of an ionisation energy), and in 1 a value changed by over 0.2 eV or only one search found the ion. Of 57 with a transition metal, 54 kept their ionisation energies and adiabatic affinity within 0.05 eV (about 0.5% of an ionisation energy), and in none a value changed by over 0.2 eV or only one search found the ion.", "check_in_a_second_code": "Psi4 1.11 repeated ωB97M-V's single points for 56 small molecules drawn at random, from its own first guess and with no search for the electronic state. Of 99 adiabatic ionisation energies and affinities, 88 agree within 0.02 eV (about 0.2% of an ionisation energy, or 1% of an affinity), and 9 differ by over 0.1 eV. In 8 of those Psi4's total energies are the higher, as they would be if it stopped in a higher state. The median difference is 0.3 meV. ", "doubts": ["Some of these results are doubtful; see the notes after them."], "ionisation": {"vertical_ionisation_energy": {"eV": {"ωB97M-V": 9.45, "PBE0-D3(BJ)": 9.23, "r²SCAN-D4": 9.13, "B2GP-PLYP-D3(BJ)": 9.32, "CCSD(T)": 9.43}, "agreement": "They agree on its sign, and span 0.32 eV (3% of ωB97M-V's).", "of_which_eV": {"spin–orbit": 0.0}}, "adiabatic_ionisation_energy": {"eV": {"ωB97M-V": 9.38, "PBE0-D3(BJ)": 9.18, "r²SCAN-D4": 9.06, "B2GP-PLYP-D3(BJ)": 9.27, "CCSD(T)": 9.37}, "agreement": "They agree on its sign, and span 0.32 eV (3% of ωB97M-V's).", "of_which_eV": {"zero-point": -0.01, "spin–orbit": 0.02}}, "the_ion's_relaxation_from_the_neutral's_structure_in_ωB97M-V_eV": -0.08, "the_orbital_that_is_emptied_in_ωB97M-V": {"percent_on": {"Ir 5d": 75, "Ir 6s": 19, "Cl 3p": 4}, "rms_radius_Å": 1.3, "without_that_electron_it_is_a": "quartet"}}, "attachment": {"vertical_electron_affinity": {"eV": {"ωB97M-V": 2.6, "PBE0-D3(BJ)": 2.47, "r²SCAN-D4": 2.35, "B2GP-PLYP-D3(BJ)": 2.6, "CCSD(T)": 2.6}, "agreement": "They agree on its sign, and span 0.25 eV (10% of ωB97M-V's).", "of_which_eV": {"spin–orbit": -0.08}}, "adiabatic_electron_affinity": {"eV": {"ωB97M-V": 2.83, "PBE0-D3(BJ)": 2.64, "r²SCAN-D4": 2.52, "B2GP-PLYP-D3(BJ)": 2.78, "CCSD(T)": 2.8}, "agreement": "They agree on its sign, and span 0.31 eV (11% of ωB97M-V's).", "of_which_eV": {"zero-point": 0.02, "spin–orbit": -0.08}}, "anion's_vertical_detachment_energy": {"eV": {"ωB97M-V": 2.92, "PBE0-D3(BJ)": 2.79, "r²SCAN-D4": 2.66, "B2GP-PLYP-D3(BJ)": 2.97, "CCSD(T)": 2.95}, "agreement": "They agree on its sign, and span 0.31 eV (11% of ωB97M-V's).", "of_which_eV": {"spin–orbit": -0.17}}, "the_ion's_relaxation_from_the_neutral's_structure_in_ωB97M-V_eV": -0.21, "the_extra_electron's_orbital_in_the_relaxed_anion_in_ωB97M-V": {"percent_on": {"Ir 5d": 77, "Cl 3p": 15, "Ir 6s": 4}, "rms_radius_Å": 1.6, "without_that_electron_it_is_a": "triplet"}}, "breaking": {"a_threshold_is": "The least energy that an electron has to bring, for two parts at rest in their lowest forms. An ion can appear later than that, since no barrier or rate of breaking is calculated, and attachment happens only at the molecule's resonances, which aren't calculated either. A negative threshold means that the step gives out energy. To break a bond into neutrals or an ion pair, an electron usually has to excite the molecule first, which can take several eV more than the energy given. Only the breaks that are listed were calculated, and another, such as one within a ligand or the loss of H2 or HX, may need less.", "breaks": [{"parts": [{"species": "IrCl2", "name": "iridium dichloride", "spins": {"IrCl2": "quartet", "IrCl2⁺": "quintet", "IrCl2⁻": "triplet"}, "in_ωB97M-V_eV": {"adiabatic ionisation energy": 10.08, "adiabatic electron affinity": 3.04}}, {"species": "CH3", "name": "methyl radical", "spins": {"CH3": "doublet", "CH3⁺": "singlet", "CH3⁻": "singlet"}, "in_ωB97M-V_eV": {"adiabatic ionisation energy": 9.74, "adiabatic electron affinity": 0.05}}], "thresholds": [{"bond dissociation energy at 0 K": "IrMeCl2 → IrCl2 + CH3", "eV": {"ωB97M-V": 2.24, "PBE0-D3(BJ)": 2.38, "r²SCAN-D4": 2.36, "B2GP-PLYP-D3(BJ)": 2.38, "CCSD(T)": 2.35}, "agreement": "They agree on its sign, and span 0.14 eV (6% of ωB97M-V's).", "of_which_eV": {"zero-point": -0.19, "spin–orbit": -0.1}}, {"dissociative ionisation": "e⁻ + IrMeCl2 → IrCl2⁺ + CH3 + 2 e⁻", "eV": {"ωB97M-V": 12.32, "PBE0-D3(BJ)": 12.15, "r²SCAN-D4": 12.08, "B2GP-PLYP-D3(BJ)": 12.27, "CCSD(T)": 12.33}, "agreement": "They agree on its sign, and span 0.25 eV (2% of ωB97M-V's).", "of_which_eV": {"zero-point": -0.19, "spin–orbit": -0.12}, "dissociation_energy_of_IrMeCl2⁺_into_these_in_ωB97M-V_eV": 2.93}, {"dissociative ionisation": "e⁻ + IrMeCl2 → IrCl2 + CH3⁺ + 2 e⁻", "eV": {"ωB97M-V": 11.98, "PBE0-D3(BJ)": 12.37, "r²SCAN-D4": 12.51, "B2GP-PLYP-D3(BJ)": 12.16, "CCSD(T)": 12.16}, "agreement": "They agree on its sign, and span 0.53 eV (4% of ωB97M-V's).", "of_which_eV": {"zero-point": -0.15, "spin–orbit": -0.1}, "dissociation_energy_of_IrMeCl2⁺_into_these_in_ωB97M-V_eV": 2.59}, {"dissociative attachment": "e⁻ + IrMeCl2 → IrCl2⁻ + CH3", "eV": {"ωB97M-V": -0.8, "PBE0-D3(BJ)": -0.56, "r²SCAN-D4": -0.52, "B2GP-PLYP-D3(BJ)": -0.68, "CCSD(T)": -0.71}, "agreement": "They agree on its sign, and span 0.28 eV (35% of ωB97M-V's).", "of_which_eV": {"zero-point": -0.2, "spin–orbit": -0.11}, "dissociation_energy_of_IrMeCl2⁻_into_these_in_ωB97M-V_eV": 2.03}, {"dissociative attachment": "e⁻ + IrMeCl2 → IrCl2 + CH3⁻", "eV": {"ωB97M-V": 2.19, "PBE0-D3(BJ)": 2.45, "r²SCAN-D4": 2.49, "B2GP-PLYP-D3(BJ)": 2.43, "CCSD(T)": 2.3}, "agreement": "They agree on its sign, and span 0.30 eV (14% of ωB97M-V's).", "of_which_eV": {"zero-point": -0.22, "spin–orbit": -0.1}, "dissociation_energy_of_IrMeCl2⁻_into_these_in_ωB97M-V_eV": 5.02}, {"ion pair": "e⁻ + IrMeCl2 → IrCl2⁻ + CH3⁺ + e⁻", "eV": {"ωB97M-V": 8.94, "PBE0-D3(BJ)": 9.43, "r²SCAN-D4": 9.63, "B2GP-PLYP-D3(BJ)": 9.1, "CCSD(T)": 9.1}, "agreement": "They agree on its sign, and span 0.69 eV (8% of ωB97M-V's).", "of_which_eV": {"zero-point": -0.15, "spin–orbit": -0.11}}]}, {"parts": [{"species": "IrMeCl", "name": "chloro(methyl)iridium", "spins": {"IrMeCl": "doublet", "IrMeCl⁺": "triplet", "IrMeCl⁻": "singlet"}, "in_ωB97M-V_eV": {"adiabatic ionisation energy": 8.63, "adiabatic electron affinity, to IrMeCl⁻ (rearranged)": 2.24}, "notes": ["IrMeCl⁻ has 1 stretched or broken C–H bond (2.26 Å) and 1 new Ir–H contact at a bonding distance (1.54 Å)."]}, {"species": "Cl", "name": "chlorine atom", "spins": {"Cl": "doublet", "Cl⁺": "triplet", "Cl⁻": "singlet"}, "in_ωB97M-V_eV": {"adiabatic ionisation energy": 12.99, "adiabatic electron affinity": 3.59}}], "thresholds": [{"bond dissociation energy at 0 K": "IrMeCl2 → IrMeCl + Cl", "eV": {"ωB97M-V": 3.56, "PBE0-D3(BJ)": 3.71, "r²SCAN-D4": 3.92, "B2GP-PLYP-D3(BJ)": 3.61, "CCSD(T)": 3.63}, "agreement": "They agree on its sign, and span 0.36 eV (10% of ωB97M-V's).", "of_which_eV": {"zero-point": -0.08, "spin–orbit": -0.15}}, {"dissociative ionisation": "e⁻ + IrMeCl2 → IrMeCl⁺ + Cl + 2 e⁻", "eV": {"ωB97M-V": 12.19, "PBE0-D3(BJ)": 12.24, "r²SCAN-D4": 12.34, "B2GP-PLYP-D3(BJ)": 12.23, "CCSD(T)": 12.29}, "agreement": "They agree on its sign, and span 0.15 eV (1% of ωB97M-V's).", "of_which_eV": {"zero-point": -0.08, "spin–orbit": -0.19}, "dissociation_energy_of_IrMeCl2⁺_into_these_in_ωB97M-V_eV": 2.81}, {"dissociative ionisation": "e⁻ + IrMeCl2 → IrMeCl + Cl⁺ + 2 e⁻", "eV": {"ωB97M-V": 16.55, "PBE0-D3(BJ)": 16.68, "r²SCAN-D4": 16.94, "B2GP-PLYP-D3(BJ)": 16.49, "CCSD(T)": 16.53}, "agreement": "They agree on its sign, and span 0.45 eV (3% of ωB97M-V's).", "of_which_eV": {"zero-point": -0.08, "spin–orbit": -0.12}, "dissociation_energy_of_IrMeCl2⁺_into_these_in_ωB97M-V_eV": 7.16}, {"dissociative attachment": "e⁻ + IrMeCl2 → IrMeCl⁻ (rearranged) + Cl", "eV": {"ωB97M-V": 1.33, "PBE0-D3(BJ)": 1.42, "r²SCAN-D4": 1.43, "B2GP-PLYP-D3(BJ)": 0.91, "CCSD(T)": 0.91}, "agreement": "They agree on its sign, and span 0.52 eV (39% of ωB97M-V's).", "of_which_eV": {"zero-point": -0.2, "spin–orbit": 0.18}, "dissociation_energy_of_IrMeCl2⁻_into_these_in_ωB97M-V_eV": 4.15}, {"dissociative attachment": "e⁻ + IrMeCl2 → IrMeCl + Cl⁻", "eV": {"ωB97M-V": -0.02, "PBE0-D3(BJ)": 0.19, "r²SCAN-D4": 0.35, "B2GP-PLYP-D3(BJ)": 0.1, "CCSD(T)": 0.11}, "agreement": "They leave its sign open, as one is within 0.05 eV of zero, and span 0.37 eV.", "of_which_eV": {"zero-point": -0.08, "spin–orbit": -0.11}, "dissociation_energy_of_IrMeCl2⁻_into_these_in_ωB97M-V_eV": 2.8}, {"ion pair": "e⁻ + IrMeCl2 → IrMeCl⁺ + Cl⁻ + e⁻", "eV": {"ωB97M-V": 8.61, "PBE0-D3(BJ)": 8.72, "r²SCAN-D4": 8.76, "B2GP-PLYP-D3(BJ)": 8.73, "CCSD(T)": 8.76}, "agreement": "They agree on its sign, and span 0.15 eV (2% of ωB97M-V's).", "of_which_eV": {"zero-point": -0.08, "spin–orbit": -0.15}}]}], "notes": ["In ωB97M-V the lowest dissociative ionisation here is e⁻ + IrMeCl2 → IrCl2 + CH3⁺ + 2 e⁻, at 11.98 eV. Another is lower in PBE0-D3(BJ) and r²SCAN-D4.", "In ωB97M-V the lowest dissociative attachment here is e⁻ + IrMeCl2 → IrCl2⁻ + CH3, at -0.80 eV. It's the lowest in the other methods too."]}, "structures": [{"species": "IrMeCl2", "spin": "triplet", "⟨S²⟩_in_ωB97M-V": 2.01, "spins_relaxed": ["singlet", "triplet", "quintet"], "electronic_energies_of_other_low_spins_over_this_one_eV": {"singlet": {"ωB97M-V": 0.3, "PBE0-D3(BJ)": 0.29, "r²SCAN-D4": 0.28, "B2GP-PLYP-D3(BJ)": 0.32, "note": "This is a mixture of spins (⟨S²⟩ is 0.96 in ωB97M-V), so the pure singlet's gap may differ much. It's probably about twice as large."}}, "starts_relaxed": {"by the learned potential": 58, "by DFT": 15}, "in_ωB97X-D3(BJ)": {"parts": [{"part": "Ir", "count": 1, "Hirshfeld_charge_e": 0.26, "Hirshfeld_spin": 1.49}, {"part": "Me", "count": 1, "distances_Å": {"Ir–C": 2.014}, "Hirshfeld_charge_e": 0.01, "Hirshfeld_spin": 0.02}, {"part": "Cl", "count": 2, "distances_Å": {"Ir–Cl": 2.194}, "Hirshfeld_charge_e": -0.14, "Hirshfeld_spin": 0.25}], "angles_degrees": {"C–Ir–Cl": [96, 101], "Cl–Ir–Cl": [163]}, "zero_point_energy_eV": 1.062, "harmonic_wavenumbers_cm⁻¹": "93 106 134 168 387 413 601 806 814 1284 1450 1452 3071 3175 3185", "atoms_Å": "Ir 0.000 0.000 0.000; C 0.140 -0.783 -1.851; H -0.796 -0.578 -2.368; H 0.975 -0.301 -2.362; H 0.297 -1.858 -1.753; Cl -2.013 0.870 -0.070; Cl 1.997 -0.628 0.663"}}, {"species": "IrMeCl2⁺", "spin": "quartet", "⟨S²⟩_in_ωB97M-V": 3.77, "spins_relaxed": ["doublet", "quartet"], "electronic_energies_of_other_low_spins_over_this_one_eV": {"doublet": {"ωB97M-V": 0.03, "PBE0-D3(BJ)": 0.07, "r²SCAN-D4": 0.06, "B2GP-PLYP-D3(BJ)": -0.07}}, "starts_relaxed": {"by the learned potential": 48, "by DFT": 13}, "in_ωB97X-D3(BJ)": {"parts": [{"part": "Ir", "count": 1, "Hirshfeld_charge_e": 0.63, "Hirshfeld_spin": 2.11}, {"part": "Me", "count": 1, "distances_Å": {"Ir–C": 2.046}, "Hirshfeld_charge_e": 0.2, "Hirshfeld_spin": 0.03}, {"part": "Cl", "count": 2, "distances_Å": {"Ir–Cl": 2.155}, "Hirshfeld_charge_e": 0.09, "Hirshfeld_spin": 0.43}], "angles_degrees": {"C–Ir–Cl": [99], "Cl–Ir–Cl": [159]}, "zero_point_energy_eV": 1.056, "harmonic_wavenumbers_cm⁻¹": "60 76 109 185 452 472 484 754 844 1291 1416 1440 3048 3177 3224", "atoms_Å": "Ir 0.000 0.000 0.000; C -0.122 -1.205 -1.649; H -0.905 -0.810 -2.293; H 0.851 -1.202 -2.136; H -0.378 -2.183 -1.228; Cl -1.994 0.817 -0.025; Cl 2.122 -0.110 0.358"}}, {"species": "IrMeCl2⁻", "spin": "doublet", "⟨S²⟩_in_ωB97M-V": 0.76, "spins_relaxed": ["doublet", "quartet"], "starts_relaxed": {"by the learned potential": 26, "by DFT": 7}, "in_ωB97X-D3(BJ)": {"parts": [{"part": "Ir", "count": 1, "Hirshfeld_charge_e": -0.05, "Hirshfeld_spin": 0.86}, {"part": "Me", "count": 1, "distances_Å": {"Ir–C": 2.009}, "Hirshfeld_charge_e": -0.21, "Hirshfeld_spin": -0.01}, {"part": "Cl", "count": 2, "distances_Å": {"Ir–Cl": 2.286}, "Hirshfeld_charge_e": -0.37, "Hirshfeld_spin": 0.08}], "angles_degrees": {"C–Ir–Cl": [93, 94], "Cl–Ir–Cl": [173]}, "zero_point_energy_eV": 1.039, "harmonic_wavenumbers_cm⁻¹": "57 79 133 162 329 331 624 803 863 1277 1465 1472 3006 3074 3094", "atoms_Å": "Ir 0.000 0.000 0.000; C 0.133 -0.786 -1.844; H -0.755 -0.548 -2.438; H 1.024 -0.395 -2.350; H 0.233 -1.877 -1.770; Cl -2.122 0.790 -0.309; Cl 2.105 -0.702 0.573"}}], "notes_on_the_results": {"doubts": ["ωB97M-V is 0.42 eV from CCSD(T) for e⁻ + IrMeCl2 → IrMeCl⁻ (rearranged) + Cl, so the main value is unsure.", "The methods disagree on the spin of IrMeCl2⁺: the doublet is lower in B2GP-PLYP-D3(BJ), by up to 0.07 eV. The relaxed IrMeCl2⁺ is taken as the quartet in every method.", "The quartet of IrMeCl lies too close to its doublet to be sure of its spin.", "The methods disagree on the spin of IrMeCl⁻: the triplet is lower in ωB97M-V, by up to 0.09 eV. The relaxed IrMeCl⁻ is taken as the singlet in every method."]}, "run_times": ["search over shapes, conformers and spins, with the learned potential OrbMol-v2, 2 runs (6 to 7 atoms): 21 to 33 s each on 4 vCPUs (AMD EPYC).", "ωB97X-D3(BJ) relaxations of a neutral species, with its vibrations, and its single points in four functionals and with spin–orbit coupling, and its ions at that structure, its Hartree–Fock orbitals and its dipole in small fields, in PySCF, 5 runs (1 to 7 atoms): 20 to 1,748 s each on 4 vCPUs (AMD EPYC).", "CCSD(T) in a quadruple-zeta basis, in PySCF, 6 runs (7 atoms): 801 to 2,591 s each on 16 vCPUs (AMD EPYC).", "search over the ions' shapes, conformers and spins, with the learned potential OrbMol-v2, 4 runs (3 to 7 atoms): 23 to 42 s each on 4 vCPUs (AMD EPYC).", "ωB97X-D3(BJ) relaxations of a cation, with its vibrations, and its single points in four functionals and with spin–orbit coupling, in PySCF, 5 runs (1 to 7 atoms): 14 to 1,483 s each on 4 vCPUs (AMD EPYC).", "ωB97X-D3(BJ) relaxations of an anion, with its vibrations, and its single points in four functionals and with spin–orbit coupling, in PySCF, 5 runs (1 to 7 atoms): 13 to 1,247 s each on 4 vCPUs (AMD EPYC).", "CCSD(T) in a quadruple-zeta basis, in PySCF, 12 runs (3 to 6 atoms): 149 to 863 s each on 8 vCPUs (AMD EPYC, Intel Xeon).", "CCSD(T) in a quadruple-zeta basis, in PySCF, 6 runs (1 to 4 atoms): 6 to 14 s each on 4 vCPUs (AMD EPYC).", "ωB97X-D3(BJ) relaxations of an anion, with a single point in ωB97M-V, in PySCF (6 atoms): 115 s on 4 vCPUs (AMD EPYC)."]}